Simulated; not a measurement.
{"formula": "NaCuZnF6", "space_group": "P-31c", "property": "refractive index and optical absorption", "method": {"name": "r²SCAN by independent particles, moved to HSE06's gap, without excitons, local fields, phonons or spin–orbit coupling", "program": "dft", "known_error": "We have no test on magnets, and in our tests on 54 other crystals with direct gaps over 1.2 eV, it missed the refractive index measured below the gap by 3% on average."}, "notes": ["In a magnet one shift for all transitions is crude, and those within an ion's own shell, which colour many such crystals, are missing.", "The onsets share the error of HSE06's gap. In our tests on 44 magnetic insulators of 3d metals, HSE06 missed the measured gap, mostly an edge of absorption, by 0.7 eV on average, and was usually too wide.", "Coordinates of k are in the reciprocal axes of the conventional cell.", "The remaining notes are on the crystal's structure and ground state.", "r²SCAN can choose the wrong magnetic order, or give one to a crystal that really has none."], "caution": "The crystal's structure or ground state is in some doubt; see the notes after the results.", "values": {"refractive_index_at_long_wavelengths": 1.56, "electronic_permittivity": 2.42, "refractive_index_at_589_nm": 1.59, "refractive_index_at_589_nm_by_polarisation": {"across c": 1.62, "along c": 1.54}, "birefringence_at_long_wavelengths": 0.063, "birefringence_at_589_nm": 0.076, "abbe_number": 21, "onset_of_direct_absorption_at_1_per_μm_eV": 3.86, "onset_above_band_gap_eV": 0.05, "onset_of_direct_absorption_at_10_per_μm_eV": 3.93, "direct_absorption_at_589_nm_per_μm": 0, "efficiency_of_an_ideal_solar_cell_0.5_μm_thick_by_direct_absorption_percent": 0.1}, "structure": {"cell": {"a": 5.174, "c": 9.628}, "sites": [["Na", "2b", 0, 0, 0], ["Cu", "2c", "1/3", "2/3", 0.25], ["Zn", "2d", "2/3", "1/3", 0.25], ["F", "12i", 0.0198, 0.3719, 0.1411]], "relaxed_in": "r²SCAN", "starting_structure": "a calculated one from the Alexandria database"}, "ground_state": {"method": "r²SCAN", "program": "dft", "energy_above_hull_meV_per_atom": 0, "magnetic_order": "ferromagnetic", "kind_of_order_is_decided_in_this_method": false}, "notes_on_the_results": {"notes": ["Every transition is moved up by 1.92 eV, which makes the least direct gap 3.84 eV, as in HSE06. The band gap in HSE06 is 3.82 eV, and without a phonon or the flip of a spin nothing is absorbed between the two.", "The transition across r²SCAN's least direct gap, at a point near k = (0.66, −0.32, 0.28), is forbidden or nearly so: its Kane energy 2|p|²/m is under 0.01 eV. No transition at that point up to 3.0 eV higher has a mean Kane energy of 1 eV. But absorption is strong just above that gap, so the transition across the least direct gap doesn't describe the edge.", "The polarisations' onsets lie close together: their spread, from where one reaches 1 per μm to where all do, is 0.03 eV.", "Up to 11 eV, the mean ε₂, smoothed by 0.1 eV, has 5 peaks, of which the lowest in energy and the most prominent are 1.1 at 4.0 eV, 4.0 at 5.5 eV, 2.8 at 6.0 eV and 1.0 at 7.3 eV.", "The remaining notes are on the crystal's structure and ground state.", "The magnetic order is undecided, since the lowest states are too close to rank with confidence.", "Without a U, the gap in r²SCAN of a compound with moments on an open d shell can be several times too narrow."]}, "run_times": {"this_property": ["HSE06 single point with band energies (18 atoms, 48 k-points, bands at 6 k-points, spin-polarised): 57 s on 16 vCPUs (AMD EPYC).", "r²SCAN single point with independent-particle optics (18 atoms, 196 k-points, 135 bands, k·p interpolation between the k-points, spin-polarised): 26 s on 16 vCPUs (AMD EPYC).", "r²SCAN single point with independent-particle optics (18 atoms, 196 k-points, 1 k-point for the optics, 26 empty bands, spin-polarised): 21 s on 16 vCPUs (AMD EPYC).", "Together these used 28 vCPU-minutes."]}}